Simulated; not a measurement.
{"formula": "La10Ge3Sb3", "space_group": "P-62m", "property": "plasma frequency and Fermi velocity", "method": {"name": "r²SCAN", "program": "The DFT code and BoltzTraP2 26.3.1", "known_error": "In our tests on 28 metals, its plasma frequencies missed the measured ones by 13% in the median and were mostly too high, most of all in the magnets Fe and FeSn, at 1.7 and 2.6 times the measured."}, "notes": ["BoltzTraP2 interpolated the bands from 112 irreducible k-points. The sums over the Fermi surface are at 300 K, without spin–orbit coupling. The plasma frequency is Drude's, unscreened. All electrons are taken to have one mean free path λ, which isn't calculated. Correlations that make electrons heavier are left out.", "These are the figures of the magnetic order that is given, and can change much with that order.", "The remaining notes are on the crystal's structure and ground state.", "r²SCAN can give a metal moments that are too large, or that the real one lacks, and can choose the wrong order."], "values": {"plasma_frequency_eV": 2.12, "rms_fermi_velocity_1e5_m_per_s": 2.79, "resistivity_times_mean_free_path_1e-16_ohm_m2": 36.6, "lowest_plasma_frequency_eV": 1.87, "highest_plasma_frequency_eV": 2.54, "resistivity_times_mean_free_path_along_best_axis_1e-16_ohm_m2": 29.1, "resistivity_times_mean_free_path_along_worst_axis_1e-16_ohm_m2": 42.0, "spin_polarisation_of_current_percent": 50}, "structure": {"cell": {"a": 9.408, "c": 6.688}, "sites": [["La", "3f", 0.2632, 0, 0], ["La", "3g", 0.7367, 0, 0.5], ["La", "4h", "1/3", "2/3", 0.2404], ["Ge", "3f", 0.6227, 0, 0], ["Sb", "3g", 0.3835, 0, 0.5]], "relaxed_in": "r²SCAN", "starting_structure": "a calculated one from the Alexandria database"}, "ground_state": {"method": "r²SCAN", "program": "dft", "energy_above_hull_meV_per_atom": 56, "magnetic_order": "ferromagnetic"}, "notes_on_the_results": {"notes": ["The plasma frequency is 1.87 eV in the ab plane and 2.54 along c, with a root mean square of 2.12.", "The resistivity times λ is 42.0 × 10⁻¹⁶ Ω m² in the ab plane and 29.1 along c, with a harmonic mean of 36.6.", "The mean plasma frequency is 1.84 eV for the majority spin and 1.06 eV for the minority spin, which add in squares. In these sums the two spins have 0.25 and 0.46 states per eV and atom, with root-mean-square velocities of 4.10 and 1.73 × 10⁵ m/s. With one relaxation time, the current's spin polarisation is 50%, in favour of the majority spin."]}, "run_times": {"this_property": ["r²SCAN single point with band energies, 5 runs (16 atoms, 216 k-points, spin-polarised): from 75 s (bands at 112 k-points) to 11 min (bands at 320 k-points) on 16 vCPUs, summing to 21 min.", "BoltzTraP2, band interpolation and Boltzmann transport, 3 runs (16 atoms): from 3 s (18 bands, 20 irreducible k-points) to 3 s (19 bands, 112 irreducible k-points) on 4 vCPUs (AMD EPYC), summing to 9 s.", "Together these used 5.6 vCPU-hours."]}}